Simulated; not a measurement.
{"formula": "Li2S2", "space_group": "P4_2/mnm", "property": "Bader charges", "method": {"name": "r²SCAN, with Bader's analysis of the density", "program": "our DFT code", "known_error": "In our tests on over 100 crystals, our DFT code's and VASP's mean charges of an element differed by 0.01 e in the median, and by about 0.3 e at most, in perchlorates, where our DFT code's match a calculation with all the electrons."}, "notes": ["A Bader charge is not an oxidation state: in a salt it's usually smaller, and in an alloy it also counts how the atoms share the space.", "Our own script averages the atoms' charges, and gives any maximum of the density on a bond between two like atoms of a non-metal or metalloid to those atoms.", "The remaining notes are on the crystal's structure and ground state.", "The gap in r²SCAN is typically 20 to 30% too narrow, by our tests."], "structure": {"cell": {"a": 5.055, "c": 6.059}, "sites": [["Li", "4d", 0, 0.5, 0.25], ["S", "4f", 0.1477, 0.1477, 0]], "relaxed_in": "r²SCAN", "starting_structure": "a calculated one from the Open Quantum Materials Database"}, "values": {"mean_charges_e": {"Li": 0.88, "S": -0.88}, "mean_basin_volumes_Å3": {"Li": 3.7, "S": 34.3}}, "ground_state": {"method": "r²SCAN", "program": "our DFT code", "energy_above_hull_meV_per_atom": 50, "magnetic_order": "none"}, "run_times": {"this_property": ["Our DFT code, r²SCAN single point with Bader charges (8 atoms, 256 k-points): 7 s on 4 vCPUs (Intel Xeon)."]}}